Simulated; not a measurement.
{"formula": "Mg4SnGe", "space_group": "R-3m", "property": "lattice thermal conductivity", "of": {"temperature_K": 300}, "method": {"name": "the phonons' Boltzmann equation with three-phonon, four-phonon and isotope scattering, and wave-like tunnelling between branches, on forces from r²SCAN", "program": "The DFT code, phono3py 4.13 and FourPhonon 1.3, with our own scripts for the force constants", "known_error": "In our test of r²SCAN near 300 K on 44 crystals that are bonded in three dimensions, it lay typically 13% above single crystals' measured values and 50% above polycrystals', and one in ten was off by a factor of 2."}, "notes": ["Sn and Ge are ordered here on sites with like surroundings, over which a real sample may mix them at random. The conductivity is the ordered model's. Scattering by disorder is left out, so the disordered alloy's may be several times lower, above all where it mixes unlike masses.", "The conductivity is a mean over directions, for the perfect lattice as it is at 0 K, whether or not that survives to this temperature.", "The force constants were fitted to the forces in 124 randomly displaced supercells, without the long-range forces of Born charges, for which the crystal's gap in r²SCAN is too narrow.", "The strongest bonds set the cubic forces' share, which says little of a loosely held atom.", "The carriers' medians are weighted by the heat that each mode carries, and that of the free path needn't be the product of the other two. These medians follow whichever modes still carry the heat, so more scattering can raise them.", "Branches are counted from the lowest at each wavevector.", "The phonons' mesh has 2,025 wavevectors, and a listed mode's share of the heat is that of all its equivalent wavevectors together. The modes nearest Γ also stand for the longer waves that the mesh misses, so their shares, and those of the lowest frequencies, depend on the mesh.", "Tunnelling between branches is in the conductivity, and is left out of the shares of the heat and of the medians.", "An element's sites are numbered in the order in which the structure lists them.", "Wavevectors q are in the reciprocal axes of the conventional cell.", "The values leave out spin–orbit coupling.", "The remaining notes are on the crystal's structure and ground state.", "With spin–orbit coupling a gap in r²SCAN is usually too narrow, so it needn't be nearer the real one than the gap without."], "caution": "The crystal's structure or ground state is in some doubt; see the notes after the results.", "structure": {"cell": {"a": 4.647, "c": 22.73}, "sites": [["Mg", "6c", 0, 0, 0.1279], ["Mg", "6c", 0, 0, 0.3785], ["Sn", "3a", 0, 0, 0], ["Ge", "3b", 0, 0, 0.5]], "relaxed_in": "r²SCAN", "starting_structure": "a calculated one from the Alexandria database"}, "values": {"conductivity_W_per_m_K": 5.7, "conductivity_by_axis_W_per_m_K": {"a": 5.9, "b": 5.9, "c": 5.3}, "isotopically_pure_conductivity_W_per_m_K": 6.0, "conductivity_in_100_nm_grains_W_per_m_K": 4.0, "conductivity_by_axis_within_one_100_nm_grain_W_per_m_K": {"a": 4.3, "b": 4.3, "c": 3.5}, "frequency_below_which_heat_is_carried_in_100_nm_grains_cm-1": {"50%": 82, "90%": 212}, "percent_of_heat_by_the_lowest_three_branches_in_100_nm_grains": 58, "lattice_thermal_diffusivity_mm2_per_s": 3.5, "isochoric_heat_capacity_MJ_per_m3_K": 1.64, "heat_carriers": {"median_free_path_nm": 23, "median_speed_km_per_s": 2.6, "median_lifetime_ps": 9.5, "percent_of_heat_capacity_that_carries_half_the_heat": 2.0}, "frequency_below_which_heat_is_carried_cm-1": {"50%": 68, "90%": 201}, "percent_of_heat_by_frequency_cm-1": {"0 to 25": 13, "25 to 50": 22, "50 to 75": 21, "75 to 100": 18, "100 to 125": 8, "125 to 150": 2, "150 to 175": 3, "175 to 200": 4, "200 to 225": 5, "over 225": 5}, "percent_of_heat_by_branch": {"1": 21, "2": 24, "3": 25, "4": 6, "5": 7, "6": 1, "7 to 18": 17}, "modes_that_carry_the_most_heat": [{"branch": 3, "at": "q = (1/15, 0, 0)", "equivalent_wavevectors": 6, "frequency_cm-1": 30, "speed_km_per_s": 5.3, "lifetime_ps": 44, "percent_of_heat": 3.7}, {"branch": 2, "at": "q = (1/15, 0, 0)", "equivalent_wavevectors": 6, "frequency_cm-1": 19, "speed_km_per_s": 3.4, "lifetime_ps": 99, "percent_of_heat": 3.3}, {"branch": 3, "at": "q = (1/15, 0, 1/3)", "equivalent_wavevectors": 6, "frequency_cm-1": 40, "speed_km_per_s": 5.2, "lifetime_ps": 34, "percent_of_heat": 2.2}, {"branch": 1, "at": "q = (1/15, 0, 0)", "equivalent_wavevectors": 6, "frequency_cm-1": 18, "speed_km_per_s": 3.1, "lifetime_ps": 69, "percent_of_heat": 2.0}, {"branch": 3, "at": "q = (0, 0, 1/3)", "equivalent_wavevectors": 2, "frequency_cm-1": 27, "speed_km_per_s": 5.5, "lifetime_ps": 65, "percent_of_heat": 1.9}, {"branch": 3, "at": "q = (0, 1/15, 1/3)", "equivalent_wavevectors": 6, "frequency_cm-1": 40, "speed_km_per_s": 5.2, "lifetime_ps": 27, "percent_of_heat": 1.8}, {"branch": 3, "at": "q = (1/15, 1/15, 1/3)", "equivalent_wavevectors": 12, "frequency_cm-1": 56, "speed_km_per_s": 4.8, "lifetime_ps": 17, "percent_of_heat": 1.6}, {"branch": 1, "at": "q = (0, 1/15, 1/3)", "equivalent_wavevectors": 6, "frequency_cm-1": 23, "speed_km_per_s": 3.1, "lifetime_ps": 58, "percent_of_heat": 1.4}], "heat_capacity_weighted_anharmonic_linewidth_percent_of_frequency": 1.3, "cubic_forces_at_classical_thermal_displacements_percent_of_harmonic": 21, "four_phonon_percent_of_heat_carrying_phonons_scattering": 5, "tunnelling_percent_of_conductivity": 4}, "ground_state": {"method": "r²SCAN", "program": "dft", "energy_above_hull_meV_per_atom": 18, "magnetic_order": "none"}, "notes_on_the_results": {"notes": ["The conductivity would be 6% higher without four-phonon scattering, and 1% lower in the relaxation-time approximation.", "Our own correction for the longest sound waves, which phono3py's mesh samples poorly, gives 9% of the conductivity.", "The grains' walls are taken to scatter every phonon. The conductivity in grains includes 0.21 W/(m K) of tunnelling, which was calculated again with the walls' scattering added to the modes' widths. The values by axis within one grain include tunnelling.", "Tunnelling isn't calculated again for the mean values without four-phonon scattering and with one isotope of each element, but is held at 0.20 W/(m K).", "By the fitted force constants, the lowest optical mode at Γ is 74 cm⁻¹, moving the atoms mostly perpendicular to c, with 41% of its kinetic energy on Ge, 36% on Sn and 24% on Mg (17% on Mg1); and the lowest mode of the waves that double the cell, at q = (0, 0, 3/2), is 54 cm⁻¹, moving the atoms mostly perpendicular to c, with 77% of its kinetic energy on Sn and 23% on Mg (23% on Mg2). A mode can be low because its atoms are heavy, so these shares needn't show which atom is held most loosely.", "A separate calculation of its harmonic spectrum, by frozen waves, found no imaginary mode at its own wavevectors.", "The remaining notes are on the crystal's structure and ground state.", "In r²SCAN, a gap as narrow as this crystal's is often half the real one, or less."]}, "run_times": {"this_property": ["Drawing of randomly displaced supercells: 1 s on 4 vCPUs (AMD EPYC).", "r²SCAN single point, 110 runs: from 7 s (18 atoms, 54 k-points) to 39 s (30 atoms, 80 k-points) on 16 vCPUs, summing to 27 min.", "r²SCAN single point, 18 runs (18 atoms): from 16 s (3×3×3 k-mesh) to 43 s (36 k-points) on 4 vCPUs (Intel Xeon), summing to 7.5 min.", "phono3py and FourPhonon, phonon Boltzmann transport with three-phonon scattering and randomly sampled four-phonon processes, after a fit of force constants to given forces (6 atoms, 2,025 three-phonon q-points): 2.7 min on 16 vCPUs (AMD EPYC).", "Together these used 8.3 vCPU-hours."]}}